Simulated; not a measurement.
{"formula": "K2ZrF6", "space_group": "Cmcm", "property": "band gap", "method": {"name": "HSE06, without phonons or spin–orbit coupling, but for the values that name the coupling", "program": "dft"}, "notes": ["HSE06's band edges were sought on its k-mesh, at points where the ground state's bands lie at or near their edges, and where its own levels pointed to a narrower gap. So a place that symmetry doesn't fix is usually taken from those bands, and is only rough.", "Coordinates of k are in the reciprocal axes of the conventional cell.", "The remaining notes are on the crystal's structure and ground state.", "A measured crystal that otherwise matches it is reported with a distortion to a lower symmetry, which the calculated one lacks."], "structure": {"cell": {"a": 6.569, "b": 11.459, "c": 6.872}, "sites": [["K", "8f", 0, 0.1553, -0.0001], ["Zr", "4c", 0, 0.5521, 0.25], ["F", "8f", 0, 0.3996, 0.0476], ["F", "8g", 0.1905, 0.6995, 0.25], ["F", "8g", 0.2071, 0.9917, 0.25]], "relaxed_in": "r²SCAN", "starting_structure": "a calculated one from the Materials Project"}, "values": {"band_gap_eV": 8.23, "gap_type": "indirect, but nearly direct", "valence_top_at": "zone-boundary point k = (0, 1, 0.5)", "conduction_bottom_at": "zone-boundary point k = (0.5, 0.5, 0)", "least_direct_gap_eV": 8.26, "least_direct_gap_at": "near k = (0, 0.84, 0)", "band_gap_with_spin_orbit_eV": 8.23}, "ground_state": {"method": "r²SCAN", "program": "dft", "energy_above_hull_meV_per_atom": 0, "band_gap_eV": 6.65, "magnetic_order": "none"}, "notes_on_the_results": {"notes": ["Spin–orbit coupling doesn't change the gap in r²SCAN on this structure, and so is taken not to change HSE06's."], "on_the_method": {"known_error": "In our tests on 19 halides to which it gave over 6 eV, HSE06 was 2 eV narrower than the measured gap on average."}}, "run_times": {"this_property": ["HSE06 single point with band energies (18 atoms, 3×3×3 k-mesh, bands at 7 k-points): 21 s on 16 vCPUs (AMD EPYC).", "r²SCAN+SOC single point with band energies (18 atoms, 36 k-points, with a search for the band edges over many further k-points): 15 s on 16 vCPUs (AMD EPYC).", "Together these used 9.6 vCPU-minutes.", "Of these, the runs added for a study of the band edges with spin–orbit coupling (methods run: r²SCAN+SOC) used 4.0 vCPU-minutes.", "A calculation may also rest on runs that weren't added for it."]}}